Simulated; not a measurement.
{"formula": "LuPtSn", "space_group": "P-62m", "property": "electric field gradients and quadrupole couplings", "method": {"name": "r²SCAN", "program": "dft", "known_error": "These runs use's own PAW data, which differ from the ground state's."}, "notes": ["The gradients are for atoms at rest. Vzz is the tensor's principal value of largest size. A coupling is the size of eQVzz/h, for the isotope's tabulated quadrupole moment Q (Stone, IAEA, INDC(NDS)-0833, 2021). A site's number counts its element's sites in the structure's order.", "Spin–orbit coupling is left out, which can move the gradients at and beside Lu, Pt and Sn. In our tests it moved some heavy elements' by next to nothing, and Bi's in Bi₂Se₃ by over half."], "caution": "Some of these results are doubtful; see the notes after them.", "values": {"sites": {"Lu": {"Vzz_1e21_V_per_m2": -8.84, "asymmetry": 0.96, "isotope": "175Lu", "quadrupole_coupling_size_MHz": 746, "highest_NQR_line_MHz": 144}, "Pt1": {"Vzz_1e21_V_per_m2": 3.78, "asymmetry": 0.0, "Vzz_axis": "along c"}, "Pt2": {"Vzz_1e21_V_per_m2": 25.5, "asymmetry": 0.0, "Vzz_axis": "along c"}, "Sn": {"Vzz_1e21_V_per_m2": 7.36, "asymmetry": 0.76}}}, "structure": {"cell": {"a": 7.409, "c": 3.938}, "sites": [["Lu", "3f", 0.4028, 0, 0], ["Pt", "1a", 0, 0, 0], ["Pt", "2d", "1/3", "2/3", 0.5], ["Sn", "3g", 0.7383, 0, 0.5]], "relaxed_in": "r²SCAN", "starting_structure": "a calculated one from the Materials Project"}, "ground_state": {"method": "r²SCAN", "program": "dft", "energy_above_hull_meV_per_atom": 0, "magnetic_order": "none"}, "notes_on_the_results": {"notes": ["By Löwdin's projections in the DFT code, Pt1's d orbitals hold 8.96 electrons, and dxy + dx²−y² − (dxz + dyz)/2 − dz² is +0.06, with z along the axis of Vzz; Pt2's d orbitals hold 9.02 electrons, and dxy + dx²−y² − (dxz + dyz)/2 − dz² is −0.01, with z along the axis of Vzz. These counts move charge from anions to cations, so they compare only between sites with like neighbours, and to about 0.03 electron. A positive imbalance makes Vzz more positive, but uneven p orbitals, which aren't counted, often outweigh it.", "The gradient at Pt1 and Pt2 is what is left of large parts that cancel.", "At Lu and Sn, a coarser mesh of k-points may change the gradient by up to a quarter, or by 0.04 × 10²¹ V/m² where it is small.", "We haven't compared a gradient at Pt1 and Pt2 with measurement, so the known error doesn't cover it.", "Where the asymmetry is near 1, Vzz's sign and axis say little.", "The remaining notes are on the crystal's structure and ground state.", "Learned potentials relaxed some other structures of this formula and put them higher, and DFT didn't calculate them, so one may still be lower."]}, "run_times": {"this_property": ["r²SCAN single point with electric field gradients (9 atoms, 2,541 k-points): 4.3 min on 4 vCPUs (Intel Xeon).", "r²SCAN single point with electric field gradients on a coarser k-mesh as a check (9 atoms, 1,296 k-points): 1.9 min on 4 vCPUs (Intel Xeon).", "r²SCAN single point (9 atoms, 637 k-points): 44 s on 4 vCPUs (AMD EPYC).", "Together these used 27 vCPU-minutes."]}}